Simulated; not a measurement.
{"formula": "Mg4Ta2O9", "space_group": "P-3c1", "property": "the gap and the moments in a hybrid functional", "method": {"name": "a hybrid functional, starting from the crystal as relaxed in r²SCAN", "program": "dft", "settings": {"hybrid": "r2SCANh"}, "run_in": "r²SCANh", "as_run": ["The DFT code calculated the crystal as relaxed in r²SCAN, with no atom moved, in r²SCANh, which has 10% exact exchange at every range, with the rest of exchange and correlation from r²SCAN."], "in_general": "Bands and any moments are made self-consistent in the hybrid from the ground state's magnetic order, with atoms held and without spin–orbit coupling. The less a crystal screens, the more exact exchange it needs. In our tests against 125 nonmagnetic solids' measured gaps, HSE06 was mostly nearer where PBE0 gave under 5 eV, which averaged 0.5 too wide. PBE0 was nearer above. Beyond 6.5 eV both fell short. The DFT code gives the levels and the moments, and our own scripts find the band edges among them."}, "notes": ["The DFT code calculated the crystal as relaxed in r²SCAN, with no atom moved, in r²SCANh, which has 10% exact exchange at every range, with the rest of exchange and correlation from r²SCAN."], "structure": {"cell": {"a": 5.155, "c": 14.029}, "sites": [["Mg", "4d", "1/3", "2/3", 0.0162], ["Mg", "4d", "1/3", "2/3", 0.3094], ["Ta", "4c", 0, 0, 0.1427], ["O", "6f", 0.2885, 0, 0.25], ["O", "12g", 0.0287, 0.3467, 0.9153]], "relaxed_in": "r²SCAN", "starting_structure": "a measured one from the Crystallography Open Database"}, "values": {"band_gap_by_r²SCANh_in_eV": 5.73}, "notes_on_the_results": {"notes": ["Band gap (r²SCANh): 5.73 eV, direct, at Γ. r²SCAN's own gap is 4.85 eV, and direct."]}, "run_times": {"this_calculation": ["r²SCANh single point with band energies (30 atoms, 36 k-points, bands at 3 k-points): 62 s on 16 vCPUs (AMD EPYC)."]}}